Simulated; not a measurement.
{"formula": "La2GeI2", "space_group": "P-3m1", "property": "effective masses", "method": {"name": "r²SCAN+rVV10 without spin–orbit coupling or phonons, as the bare bands' conductivity masses, averaged over each edge's carriers at 300 K", "program": "The DFT code and BoltzTraP2 26.3.1", "known_error": "In our tests against HSE06 with spin–orbit coupling, r²SCAN's mean masses were 8% off for the electrons of 12 semiconductors and 13% off for the holes of nine, which were mostly too light."}, "notes": ["A carrier's mass is the harmonic mean over directions.", "The distance to the next band is the least at one k-point, among the states within 0.1 eV of the edge.", "Spin–orbit coupling on its heavy atoms can change the masses markedly.", "Spin–orbit coupling splits a degenerate valence top, and can make the holes' density-of-states mass lighter."], "caution": "The crystal's structure or ground state is in some doubt; see the notes after the results.", "structure": {"cell": {"a": 4.471, "c": 10.877}, "sites": [["La", "2d", "1/3", "2/3", 0.1544], ["Ge", "1a", 0, 0, 0], ["I", "2d", "1/3", "2/3", 0.6564]], "relaxed_in": "r²SCAN+rVV10", "starting_structure": "a measured one from the Crystallography Open Database"}, "values": {"electron_mass_mₑ": 0.41, "electron_masses_by_direction_mₑ": {"in the ab plane": 0.31, "along c": 1.2}, "electron_density_of_states_mass_mₑ": 1.2, "effective_density_of_conduction_states_at_300_K_per_cm3": 3.4e+19, "conduction_bottom_at": "M", "distance_to_the_next_conduction_band_eV": 1.63, "hole_mass_mₑ": 1.3, "hole_masses_by_direction_mₑ": {"in the ab plane": 0.86, "along c": 20}, "hole_density_of_states_mass_mₑ": 6.7, "effective_density_of_valence_states_at_300_K_per_cm3": 4.4e+20, "valence_top_at": "Γ", "distance_to_the_next_valence_band_eV": 0.0}, "ground_state": {"method": "r²SCAN+rVV10", "program": "dft", "energy_above_hull_meV_per_atom": 0, "magnetic_order": "none"}, "notes_on_the_results": {"notes": ["Two bands meet at the valence top.", "The remaining notes are on the crystal's structure and ground state.", "At its size, the gap in r²SCAN+rVV10 is typically 20 to 40% too narrow, by our tests, and can be under half the real one."]}, "run_times": {"this_property": ["r²SCAN+rVV10 single point with band energies (5 atoms, 144 k-points, bands at 31 k-points): 9 s on 4 vCPUs (AMD EPYC).", "r²SCAN+rVV10 single point with band energies, 5 runs (5 atoms, 144 k-points): from 9 s (bands at 180 k-points) to 14 s (bands at 320 k-points) on 16 vCPUs (AMD EPYC), summing to 56 s.", "BoltzTraP2, band interpolation and Boltzmann transport (5 atoms, 3 bands, 690 irreducible k-points): 15 s on 4 vCPUs (Intel Xeon).", "Together these used 17 vCPU-minutes."]}}